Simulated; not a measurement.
{"material": "amorphous Ta₆₃Hf₃₇ oxide", "family": "amorphous high-κ oxides", "design": {"base": "Ta", "second": "Hf", "second_percent": 37, "third": null, "third_percent": 0, "fourth": null, "fourth_percent": 0, "nitrogen": 0}, "nominal_atomic_percent": {"Hf": 11.16, "O": 69.83, "Ta": 19.0}, "method": "One cell of this glass, which learned potentials quenched from the melt and DFT then relaxed. One cell's values scatter about the glass's. Springs kept the hot anions from pairing. So fast a quench leaves more disorder than a real glass has, and the composition may really crystallise or unmix. VASP then calculated the cells in r²SCAN+rVV10 at one k-point, without spin. A cell counts as relaxed if no force is over 0.15 eV/Å. A learned potential proposes how the ions follow a strain or a field, and directions in which it slides are pinned. That can leave one cell's modulus a fifth too high. The moduli are Voigt's averages, an upper bound. Neighbours are counted within 1.32 times the cation's usual distance to its three nearest anions, and their means are over the cations. The mean bond length averages each kind of bond's median. The formation energy is from the elements' crystals and molecules, whose runs had their own cutoff and k-meshes, with no correction. The electrons' responses are plain r²SCAN's. The spectrum is of independent electrons on a finer mesh, with the empty bands raised by HSE06's shift. Tauc's line is fitted where α is 30,000 to 200,000 per cm, and no gap is given where it ends well below the cells' lowest transitions. The index is at 633 nm, from ε∞ in a finite field, with that spectrum's dispersion.", "check_against_measurements": {"summary": "Against measurements on dense films and bulk glasses of oxides and oxynitrides, this method's mean error, and its root-mean-square error in a change, were: density 1% low and 5% (45 cases); Young's modulus 18% low and 21% (29 cases); index 1% high and 3% (34 cases); dielectric constant κ 3% low and 37% (76 cases); Tauc gap 13% low and 23% (31 cases, and 1 with no value). Over amorphous materials of all sorts, they were 1% high and 2% for 50 bond lengths, and 1% high and 13% for 53 coordination numbers. No formation energy or thermal conductivity was compared.", "properties": {"density": {"bar": "met", "least_change_taken_as_resolved": "12%"}, "Young's modulus": {"bar": "missed, with an error in a change of 21% (23% among films), against a bar of 11% and 64% for predicting no change", "least_change_taken_as_resolved": "26%"}, "refractive index": {"bar": "missed, with an error in a change of 4.1% among films, against a bar of 3.5% and 19% for predicting no change", "least_change_taken_as_resolved": "7%"}, "dielectric constant κ": {"bar": "missed, with an error in a change of 37% (45% among films), against a bar of 15% and 90% for predicting no change", "least_change_taken_as_resolved": "57%"}, "Tauc gap": {"bar": "missed, with an error in a change of 23%, against a bar of 9% and 39% for predicting no change", "least_change_taken_as_resolved": "26%"}, "mean bond length": {"bar": "missed, with an error in a change of 2.7% among films, against a bar of 2% and 22% for predicting no change", "least_change_taken_as_resolved": "4%"}, "mean coordination number": {"bar": "missed, with an error in a change of 13% (15% among films), against a bar of 10% and 69% for predicting no change", "least_change_taken_as_resolved": "17%"}}}, "atoms_in_the_cell": {"Hf": 11, "O": 67, "Ta": 18}, "density_g_per_cm3": 8.504, "youngs_modulus_gpa": 113.189, "mean_coordination": 6.103, "mean_bond_length_angstrom": 2.023, "formation_energy_ev_per_atom": -3.276, "static_dielectric_constant": 21.484, "refractive_index": 2.152, "tauc_gap_ev": 4.691, "bulk_modulus_gpa": 88.419, "shear_modulus_gpa": 43.986, "electronic_dielectric_constant": 4.452, "hse06_gap_between_levels_at_gamma_ev": 4.571, "failures": [], "structure_from_the_learned_potential": {"cubic_cell_side_angstrom": 10.792, "positions_angstrom": {"Hf": [[8.052, 4.561, 3.09], [2.763, 2.516, 4.842], [7.655, 8.532, 8.494], [0.075, 4.89, 5.589], [9.526, 0.857, 10.684], [4.82, 6.567, 8.571], [8.119, 10.047, 3.084], [9.928, 1.586, 4.033], [10.653, 9.797, 8.471], [10.681, 2.123, 7.425], [7.001, 5.431, 10.737]], "O": [[6.599, 4.713, 6.032], [7.434, 6.978, 7.23], [7.972, 7.33, 10.308], [7.337, 2.919, 7.777], [6.033, 10.366, 2.991], [1.458, 8.653, 7.802], [6.188, 3.674, 0.236], [6.528, 1.241, 5.413], [7.396, 8.603, 4.553], [0.935, 9.872, 2.393], [4.024, 9.348, 7.224], [9.139, 5.796, 6.122], [9.4, 8.58, 7.177], [1.527, 2.65, 8.413], [4.214, 0.638, 10.514], [0.542, 4.676, 1.379], [3.38, 4.608, 4.106], [6.575, 5.866, 1.988], [10.234, 2.717, 10.146], [4.956, 8.199, 2.009], [8.668, 4.716, 1.159], [9.71, 3.879, 7.27], [5.189, 6.523, 10.663], [3.638, 8.965, 10.716], [2.036, 2.991, 2.814], [6.445, 3.501, 3.531], [0.469, 0.089, 10.0], [3.061, 0.77, 5.816], [10.233, 7.82, 4.575], [5.221, 6.553, 4.337], [8.627, 4.963, 9.425], [7.795, 8.278, 1.968], [2.921, 0.202, 8.533], [7.971, 6.3, 4.02], [2.034, 1.983, 0.502], [7.32, 10.094, 7.302], [9.318, 0.888, 8.325], [6.28, 5.249, 8.735], [4.268, 1.8, 3.73], [9.629, 10.414, 4.21], [0.556, 5.342, 9.565], [5.765, 0.836, 8.512], [1.004, 6.032, 6.998], [8.924, 9.642, 9.737], [4.062, 6.033, 6.826], [10.491, 1.462, 1.827], [2.936, 6.757, 9.473], [10.732, 7.923, 9.722], [9.156, 10.161, 1.31], [0.954, 5.719, 3.946], [2.33, 7.406, 2.313], [7.664, 1.517, 10.384], [1.928, 8.972, 4.87], [5.633, 8.352, 8.701], [4.244, 2.897, 9.46], [8.062, 1.348, 3.076], [10.434, 7.653, 1.78], [1.172, 1.142, 4.007], [3.223, 10.78, 2.021], [9.586, 3.741, 4.065], [4.086, 3.331, 6.148], [0.901, 3.059, 5.739], [9.114, 1.603, 5.936], [6.032, 9.908, 10.601], [3.249, 5.39, 1.219], [0.706, 0.173, 6.976], [5.66, 1.385, 1.473]], "Ta": [[6.068, 1.644, 3.564], [3.699, 7.278, 0.813], [4.766, 4.943, 5.507], [6.437, 7.31, 3.184], [2.039, 4.874, 2.578], [9.226, 8.365, 0.561], [5.861, 1.968, 10.408], [2.399, 9.998, 6.456], [8.725, 7.621, 5.628], [1.561, 1.016, 2.124], [7.546, 1.153, 7.03], [4.896, 10.242, 1.319], [4.673, 10.14, 8.956], [1.209, 6.886, 8.647], [2.73, 1.848, 9.568], [7.898, 4.76, 7.494], [0.95, 8.303, 3.3], [10.165, 4.437, 10.676]]}}, "structure_relaxed_by_dft": {"cubic_cell_side_angstrom": 10.71, "positions_angstrom": {"Hf": [[7.887, 4.55, 3.101], [2.707, 2.484, 4.805], [7.601, 8.481, 8.5], [0.038, 4.858, 5.509], [9.467, 0.855, 10.605], [4.81, 6.48, 8.451], [8.074, 10.041, 3.092], [9.895, 1.661, 4.085], [10.593, 9.728, 8.407], [10.574, 2.123, 7.452], [6.943, 5.374, 10.681]], "O": [[6.618, 4.643, 5.945], [7.328, 6.92, 7.214], [7.929, 7.273, 10.269], [7.289, 2.891, 7.781], [5.98, 10.278, 2.98], [1.47, 8.581, 7.732], [6.071, 3.661, 0.302], [6.43, 1.231, 5.375], [7.299, 8.6, 4.541], [0.91, 9.741, 2.381], [4.016, 9.23, 7.139], [9.076, 5.791, 6.112], [9.34, 8.477, 7.204], [1.593, 2.684, 8.263], [4.2, 0.636, 10.411], [0.54, 4.617, 1.368], [3.355, 4.537, 4.039], [6.533, 5.86, 1.989], [10.209, 2.671, 9.902], [4.9, 8.131, 1.947], [8.581, 4.584, 1.186], [9.652, 3.883, 7.228], [5.181, 6.48, 10.556], [3.661, 8.902, 10.526], [1.927, 2.97, 2.82], [6.227, 3.543, 3.575], [0.537, 0.144, 9.913], [3.095, 0.748, 5.749], [10.123, 7.81, 4.572], [5.14, 6.528, 4.294], [8.577, 4.932, 9.377], [7.753, 8.25, 1.992], [2.912, 0.195, 8.425], [7.879, 6.299, 4.03], [2.065, 2.015, 0.513], [7.267, 9.966, 7.212], [9.22, 0.832, 8.279], [6.243, 5.16, 8.684], [4.149, 1.732, 3.632], [9.549, 10.409, 4.251], [0.529, 5.316, 9.521], [5.769, 0.827, 8.436], [1.013, 5.958, 6.931], [8.884, 9.597, 9.709], [4.072, 5.945, 6.716], [10.405, 1.492, 1.794], [2.935, 6.677, 9.377], [10.684, 7.888, 9.694], [9.126, 10.102, 1.341], [0.965, 5.778, 3.902], [2.322, 7.27, 2.236], [7.649, 1.601, 10.351], [1.941, 8.855, 4.822], [5.594, 8.27, 8.638], [4.234, 2.879, 9.346], [7.99, 1.432, 3.104], [10.347, 7.501, 1.81], [1.184, 1.066, 3.986], [3.188, 10.635, 1.937], [9.469, 3.796, 4.061], [4.072, 3.27, 6.095], [0.794, 2.977, 5.633], [9.023, 1.646, 5.939], [6.061, 9.856, 10.488], [3.26, 5.289, 1.135], [0.703, 0.19, 6.912], [5.625, 1.37, 1.467]], "Ta": [[5.963, 1.647, 3.531], [3.648, 7.188, 0.729], [4.779, 4.846, 5.393], [6.354, 7.339, 3.174], [2.044, 4.864, 2.526], [9.19, 8.302, 0.594], [5.819, 1.968, 10.309], [2.391, 9.917, 6.388], [8.603, 7.597, 5.617], [1.539, 0.988, 2.098], [7.44, 1.128, 7.001], [4.881, 10.148, 1.282], [4.633, 10.019, 8.87], [1.201, 6.821, 8.569], [2.707, 1.837, 9.477], [7.849, 4.732, 7.445], [0.939, 8.154, 3.3], [10.072, 4.351, 10.599]]}}, "run_times": ["melt and quench on the learned potential PET-MAD-S 1.6 (with VASP's single points, to correct its pressure), 5 runs (96 to 103 atoms): 3,017 to 7,471 s each on 4 vCPUs (AMD EPYC, Intel Xeon).", "r²SCAN+rVV10 relaxation in VASP, 6 runs (96 to 103 atoms): 338 to 2,321 s each on 16 vCPUs (AMD EPYC, Intel Xeon).", "r²SCAN response to a field in VASP, 4 runs (96 to 103 atoms): 864 to 2,999 s each on 16 vCPUs (AMD EPYC, Intel Xeon).", "r²SCAN+rVV10 force constants in VASP, 4 runs (96 to 103 atoms): 497 to 712 s each on 16 vCPUs (AMD EPYC, Intel Xeon).", "r²SCAN+rVV10 elastic constants in VASP, 6 runs (96 to 103 atoms): 759 to 1,683 s each on 16 vCPUs (AMD EPYC, Intel Xeon).", "HSE06 levels in VASP, 4 runs (96 to 103 atoms): 157 to 416 s each on 16 vCPUs (AMD EPYC, Intel Xeon).", "r²SCAN optical spectrum in VASP, 4 runs (96 to 103 atoms): 509 to 1,037 s each on 16 vCPUs (AMD EPYC, Intel Xeon).", "melt and quench on the learned potential PET-MAD-S 1.6 (103 atoms): 3,947 s on 4 vCPUs (Intel Xeon)."]}